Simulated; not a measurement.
{"formula": "Li2TlCuCl4", "space_group": "Cmcm", "property": "effective masses", "method": {"name": "r²SCAN without spin–orbit coupling or phonons, as the bare bands' conductivity masses, averaged over each edge's carriers at 300 K", "program": "The DFT code and BoltzTraP2 26.3.1", "known_error": "Without spin–orbit coupling, masses in compounds of Tl, Pb, Bi, Po or At can be far off, and in our tests on two lead chalcogenides were about four times the measured ones or more."}, "notes": ["A carrier's mass is the harmonic mean over directions.", "The distance to the next band is the least at one k-point, among the states within 0.1 eV of the edge.", "Spin–orbit coupling on its heavy atoms can change the masses markedly.", "Coordinates of k are in the reciprocal axes of the conventional cell.", "The remaining notes are on the crystal's structure and ground state.", "r²SCAN binds monovalent Cu in halides too weakly against divalent Cu and the metal, by 0.3 to 0.5 eV for each Cu atom in our tests against measurement. So it makes the real CuCl, CuBr and CuI unstable, and halides with less Cu too stable.", "r²SCAN puts Cu's and Ag's filled d levels too high, so such a compound's gap is typically 1 to 2 eV too narrow, and can close.", "With spin–orbit coupling a gap in r²SCAN is usually too narrow, so it needn't be nearer the real one than the gap without."], "structure": {"cell": {"a": 3.765, "b": 12.996, "c": 14.008}, "sites": [["Li", "8f", 0, 0.3759, 0.0431], ["Tl", "4c", 0, 0.1172, 0.25], ["Cu", "4c", 0, 0.8111, 0.25], ["Cl", "4a", 0, 0, 0], ["Cl", "4c", 0, 0.4242, 0.25], ["Cl", "8f", 0, 0.2529, 0.6012]], "relaxed_in": "r²SCAN", "starting_structure": "a calculated one from the Alexandria database"}, "values": {"electron_mass_mₑ": 0.9, "electron_masses_by_direction_mₑ": {"along a": 0.39, "along c": 1.5, "along b": 6.2}, "electron_density_of_states_mass_mₑ": 2.0, "effective_density_of_conduction_states_at_300_K_per_cm3": 7e+19, "conduction_bottom_at": "zone-boundary point k = (0.5, 0.5, 0)", "distance_to_the_next_conduction_band_eV": 0.06, "hole_mass_mₑ": 1.5, "hole_masses_by_direction_mₑ": {"along b": 0.91, "along a": 1.6, "along c": 3.6}, "hole_density_of_states_mass_mₑ": 1.5, "effective_density_of_valence_states_at_300_K_per_cm3": 4.7e+19, "valence_top_at": "Γ", "distance_to_the_next_valence_band_eV": 0.0}, "ground_state": {"method": "r²SCAN", "program": "dft", "energy_above_hull_meV_per_atom": 45, "magnetic_order": "none"}, "run_times": {"this_property": ["r²SCAN single point with band energies, 6 runs (16 atoms, 24 k-points): from 6 s (bands at 43 k-points) to 31 s (bands at 320 k-points) on 16 vCPUs, summing to 92 s.", "BoltzTraP2, band interpolation and Boltzmann transport (16 atoms, 6 bands, 515 irreducible k-points): 24 s on 4 vCPUs (AMD EPYC).", "Together these used 26 vCPU-minutes."]}}